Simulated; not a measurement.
{"formula": "La2Ir3PtGa4", "space_group": "P-4m2", "property": "orbital make-up of the electronic states", "method": {"name": "r²SCAN, with Löwdin's projections of the states", "program": "our DFT code", "known_error": "In our tests on 61 crystals, our DFT code and VASP agreed within 0.05 eV on a centre and 1 point on a share nine times in ten, but another choice of orbitals often changes a share by 10 to 60% of itself, and typically moves a centre by 0.1 eV, or by 0.3 for an early metal's d and 0.7 for a metal's p."}, "notes": ["Our DFT code projects the states on free atoms' orbitals, made orthogonal by Löwdin's method, and our own script averages over energy, so counts and shares are approximate.", "A shell's centre is the mean energy of the middle 80% of its filled states, over all its element's atoms, and its marks are the means around their 10% and 90% points. Its count includes its share of the bonds, so a formally empty shell has one too.", "Energies are from the Fermi level, and states are counted down to −12 eV, or −17 for La 5d, Ga 4s and Ga 4p. A shell may have gaps between its marks, so its centre is a mean and needn't be a level. Weight in a distant band can pull a mark far out, and the centre too.", "Densities of states are of both spins, and are converged to about 5%, except beside narrow peaks and in dips. Those at the Fermi level are averaged over about 0.1 eV, so beside a steep edge they take in its tail.", "The rest of the states lies in shells that aren't named, such as most elements' outer s, or in no orbital, as between the atoms. Most metals' empty p shells aren't projected on, so their neighbours' counts and shares take in part of that weight.", "The d shell of La is wide enough to take in part of the neighbours' states, so its weight in the filled states and at the Fermi level can be too high.", "The f shell of La is empty in the free atom, so its count is mixed in from other states, and its weight in the filled states and at the Fermi level depends much on the projection.", "These states are calculated without spin–orbit coupling, which would split Ir 5d and Pt 5d."], "structure": {"cell": {"a": 4.263, "c": 10.453}, "sites": [["La", "2g", 0, 0.5, 0.2492], ["Ir", "1a", 0, 0, 0], ["Ir", "2g", 0, 0.5, 0.6318], ["Pt", "1b", 0.5, 0.5, 0], ["Ga", "1c", 0.5, 0.5, 0.5], ["Ga", "1d", 0, 0, 0.5], ["Ga", "2g", 0, 0.5, 0.8719]], "relaxed_in": "r²SCAN", "starting_structure": "a calculated one from the Alexandria database"}, "values": {"filled_shells": {"La 5d": {"electrons_per_atom": 2.0, "centre_eV": -3.03, "lower_mark_eV": -7.2, "upper_mark_eV": -0.4}, "La 4f": {"electrons_per_atom": 0.2, "centre_eV": -2.07, "lower_mark_eV": -4.7, "upper_mark_eV": -0.3}, "Ir 5d": {"electrons_per_atom": 8.1, "centre_eV": -2.67, "lower_mark_eV": -4.7, "upper_mark_eV": -1.4}, "Pt 5d": {"electrons_per_atom": 8.9, "centre_eV": -3.84, "lower_mark_eV": -5.5, "upper_mark_eV": -2.1}, "Ga 4s": {"electrons_per_atom": 1.1, "centre_eV": -7.08, "lower_mark_eV": -9.0, "upper_mark_eV": -2.3}, "Ga 4p": {"electrons_per_atom": 2.1, "centre_eV": -3.47, "lower_mark_eV": -6.7, "upper_mark_eV": -0.7}}, "states_at_the_fermi_level_per_eV_per_atom": 0.5, "mean_states_per_eV_per_atom_in_ranges_from_the_fermi_level": {"−1.5 to 0 eV": 0.44, "−0.3 to 0 eV": 0.44, "0 to 0.3 eV": 0.65, "0 to 1.5 eV": 0.58}, "shares_at_the_fermi_level_percent": {"Ga 4p": 31, "Ir 5d": 26, "La 5d": 24, "Ga 4s": 5, "La 4f": 4, "Pt 5d": 2, "the rest": 7}, "states_at_the_fermi_level_per_eV_per_atom_of_its_element": {"La 5d": 0.6, "La 4f": 0.095, "Ir 5d": 0.44, "Pt 5d": 0.12, "Ga 4s": 0.065, "Ga 4p": 0.39}}, "ground_state": {"method": "r²SCAN", "program": "our DFT code", "energy_above_hull_meV_per_atom": 29, "magnetic_order": "none"}, "notes_on_the_results": {"notes": ["Within 1.5 eV of the Fermi level the density of states, per eV and atom and averaged over about 0.1 eV, is highest (0.70) at +0.20 eV. Within 1.5 eV of the Fermi level it is lowest (0.29) at −0.95 eV."]}, "run_times": {"this_property": ["Our DFT code, r²SCAN single point with density of states (10 atoms, 256 k-points, 1,792-point k-mesh for the density of states): 43 s on 16 vCPUs (AMD EPYC)."]}}